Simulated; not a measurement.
{"formula": "Ce6WO12", "space_group": "R-3", "property": "Bader charges", "method": {"name": "r²SCAN+U (U = 1 eV on Ce and 3 eV on W), with Bader's analysis of the density", "program": "our DFT code", "known_error": "In our tests on over 100 crystals, our DFT code's and VASP's mean charges of an element differed by 0.01 e in the median, and by about 0.3 e at most, in perchlorates, where our DFT code's match a calculation with all the electrons."}, "notes": ["A Bader charge is not an oxidation state: in a salt it's usually smaller, and in an alloy it also counts how the atoms share the space.", "Our own script averages the atoms' charges, and gives any maximum of the density on a bond between two like atoms of a non-metal or metalloid to those atoms.", "Electrons between the atoms, as in an electride, count as an atom's unless the density has a maximum there.", "The values leave out spin–orbit coupling.", "The remaining notes are on the crystal's structure and ground state.", "The magnetic orders were compared without spin–orbit coupling, which is strong on W, and can change which is lowest.", "r²SCAN+U can choose the wrong magnetic order, or give one to a crystal that really has none."], "caution": "The crystal's structure or ground state is in some doubt; see the notes after the results.", "values": {"mean_charges_e": {"Ce": 2.19, "W": 2.88, "O": -1.33}, "mean_basin_volumes_Å3": {"Ce": 17.5, "W": 10.5, "O": 14.5}}, "structure": {"cell": {"a": 10.179, "c": 9.675}, "sites": [["Ce", "18f", 0.0484, 0.256, 0.6532], ["W", "3a", 0, 0, 0], ["O", "18f", 0.0359, 0.2254, 0.4021], ["O", "18f", 0.0409, 0.1869, 0.8952]], "relaxed_in": "r²SCAN+U (U = 1 eV on Ce and 3 eV on W)", "starting_structure": "a calculated one from the Alexandria database"}, "ground_state": {"method": "r²SCAN+U", "program": "our DFT code", "energy_above_hull_meV_per_atom": 8, "magnetic_order": "ferromagnetic", "kind_of_order_is_decided_in_this_method": false}, "notes_on_the_results": {"notes": ["The remaining notes are on the crystal's structure and ground state.", "One compound that might be among its lowest competing phases, Ce₁₆O₂₇ (from the Materials Project, space group P1, with 86 atoms in its primitive cell), went uncalculated, so the energy above the hull may be too low.", "The lowest calculated mixture of competing phases rests on the fitted energy of W, with which that metal's compounds are usually off by 0.1 eV for each of its atoms, and seldom by over 0.3. Alloys and other metal-rich compounds of W are left out in r²SCAN+U, and one of them might lower the mixture.", "The magnetic order is undecided, since the lowest states are too close to rank with confidence.", "The W ions lie on a symmetry axis and, by a rough count from the net moment, may have their d level partly filled. Uniform strains that split it led to no clearly lower state, but no run started from a Jahn–Teller distortion that alternates from ion to ion. So r²SCAN+U could have missed a gap that needs such a distortion, or an order of the orbitals or charges.", "The ground state's Fermi level lies less than 0.1 eV below a gap of about 1.1 eV, with 1 hole between them for every 19 atoms.", "The crystal comes out as a metal with its U, which suits insulators: a U favours moments, and an order of charges or orbitals that would open a gap can be missed."]}, "run_times": {"this_property": ["Our DFT code, r²SCAN+U single point with Bader charges (19 atoms, 320 k-points, spin-polarised): 2.1 min on 16 vCPUs (AMD EPYC)."]}}